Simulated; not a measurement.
{"title": "The resistivity that dilute Au adds to Al", "method": "Plane-wave PAW DFT in our DFT code, at 570 eV with a Fermi–Dirac smearing of 0.1 eV. In a small cell of 64 sites, r²SCAN relaxed each defect from one or more shaken starts with no symmetry, and the lowest end was searched for lower electronic and magnetic states in each functional but LAK, which is run without spin, and only where r²SCAN finds no moment. A moment that gains under 0.01 eV is dropped. That form, and up to two within 0.2 eV of it, were then relaxed with their symmetry held in a large cell of 216 sites at the crystal's own lattice, which chose between them. The resistivity is that of a lone defect in the infinite metal, to all orders in the large cell's self-consistent potential (on 4×4×4 k-points), and is averaged over its equivalent sites and orientations. One at.% is one defect for each 100 of the crystal's atoms. PBEsol, RPBE and LAK take the same structure, scaled to their own volume of the crystal. It's the cold, dilute limit, with no phonons, clusters or Kondo effect, and with no spin–orbit coupling unless that is named.", "our tests": "In our r²SCAN tests on about ten symmetric defects in six good metals, a denser mesh or a smearing of 0.04 eV changed the resistivity by at most 2%, and a cell of half the size by at most 4% (or 5% for one very weak scatterer). On 28 impurities' places, about twice as many fresh starts of the same kinds found nothing lower by more than about 0.01 eV, but other kinds of start often did. The functionals' spread is no bound on the error. Where H, B, C, N, O, F, P, S, Cl or Ar stands for a host atom, it was also searched from farther off that site. That found a lower form or pair at about one site in five, as their records say. Other guests had that search only in a few roomy hosts. About 600 of the searched sites also had a wider search in VASP, which led to a still lower form or pair at about 4% of them, so some of the rest probably have one too.", "lab check": "This method passed its lab check on elemental metals. The main method differed from the measured residual resistivities of 67 solutes and vacancies, in 12 elemental metals, by 30% on average, where our limit for passing is 35%. The 6 vacancies were off by a factor of 1.6 on average (5 too high), and the 12 solutes in cobalt by a factor of 1.6 on average (11 too low). The worst was a magnetic solute, too low by a factor of 4.9 in r²SCAN, but within a quarter in three other functionals. The main method differed from 6 less certain values, among them Ru's only two, by a factor of 2.3 on average. We found no measurement for Rh, Ir or a compound.", "host": {"formula": "Al", "structure": "fcc", "space group": "Fm-3m (225)", "a, b and c in r²SCAN, Å": [3.995, 3.995, 3.995]}, "defects": [{"defect": "Au on the Al site", "the added resistivity in the dilute limit, in µΩ·cm per at.%, as a mean over directions": {"r²SCAN": 1.84, "PBEsol": 1.62, "RPBE": 1.5, "LAK": 1.87}, "the methods' range, as % of their mean": 22, "that resistivity from the small cell, in r²SCAN": {"relaxed": 1.85, "with the host's atoms left on their sites": 1.82, "relaxed, with spin–orbit coupling": 1.91}, "the relaxed defect, in r²SCAN": {"nearest atoms' distances from it, Å (and those of their sites in the perfect crystal)": ["12 Al at 2.84 (2.83)"], "largest move of a host atom, Å": 0.01, "swelling of the crystal at a fixed number of sites, Å³, from the stress": 0.6}, "search": {"starts": 1}}], "series": ["The resistivity of Au in place of an atom in conductors for wiring", "The resistivity of foreign atoms on the Al site of Al"], "structures, in r²SCAN": {"crystal": {"primitive vectors, Å": [[0.0, 1.9977, 1.9977], [1.9977, 0.0, 1.9977], [1.9977, 1.9977, 0.0]], "atoms, Å": ["Al 0 0 0"], "supercell, in primitive vectors": [[6, 0, 0], [0, 6, 0], [0, 0, 6]]}, "Au on the Al site": {"place in the crystal, Å": [0.0, 0.0, 0.0], "nearest atoms, from there": ["Au 0 0 0", "Al 2.006 2.006 0", "Al -2.006 -2.006 0", "Al 2.006 0 2.006", "Al 0 -2.006 2.006", "Al -2.006 0 -2.006", "Al 0 2.006 -2.006", "Al 0 2.006 2.006", "Al -2.006 0 2.006", "Al -2.006 2.006 0", "Al 0 -2.006 -2.006", "Al 2.006 0 -2.006", "Al 2.006 -2.006 0", "Al 0 0 4.007", "Al 0 4.007 0", "Al -4.007 0 0", "Al 4.007 0 0", "Al 0 -4.007 0", "Al 0 0 -4.007"]}}, "run_times": ["r²SCAN relaxation of the perfect crystal in our DFT code (1 atoms): 3 s on 8 vCPUs (AMD EPYC).", "r²SCAN relaxations from several starts, without symmetry, in our DFT code (64 atoms): 95 s on 16 vCPUs (AMD EPYC).", "r²SCAN search for lower electronic states in our DFT code (64 atoms): 74 s on 16 vCPUs (Intel Xeon 6975P-C).", "PBEsol stresses of the perfect crystal, for its volume, in our DFT code (1 atoms): 5 s on 8 vCPUs (AMD EPYC).", "PBEsol search for lower electronic states in our DFT code (64 atoms): 29 s on 16 vCPUs (AMD EPYC).", "RPBE stresses of the perfect crystal, for its volume, in our DFT code (1 atoms): 6 s on 8 vCPUs (AMD EPYC).", "RPBE search for lower electronic states in our DFT code (64 atoms): 74 s on 16 vCPUs (Intel Xeon).", "r²SCAN relaxation in our DFT code (216 atoms): 131 s on 16 vCPUs (Intel Xeon).", "r²SCAN residual resistivity in our DFT code, 3 runs (64 to 216 atoms): 31 to 280 s each on 16 vCPUs (Intel Xeon, Intel Xeon 6975P-C).", "PBEsol residual resistivity in our DFT code (216 atoms): 401 s on 16 vCPUs (Intel Xeon 6975P-C).", "RPBE residual resistivity in our DFT code (216 atoms): 224 s on 16 vCPUs (Intel Xeon 6975P-C).", "LAK stresses of the perfect crystal, for its volume, in our DFT code (1 atoms): 6 s on 8 vCPUs (AMD EPYC).", "LAK residual resistivity in our DFT code (216 atoms): 347 s on 16 vCPUs (AMD EPYC 9755).", "r²SCAN+SOC residual resistivity in our DFT code (64 atoms): 204 s on 16 vCPUs (Intel Xeon 6975P-C).", "r²SCAN single point on the perfect supercell in our DFT code, 2 runs (64 to 216 atoms): 6 to 13 s each on 16 vCPUs (AMD EPYC).", "PBEsol single point on the perfect supercell in our DFT code (216 atoms): 13 s on 16 vCPUs (AMD EPYC).", "RPBE single point on the perfect supercell in our DFT code (216 atoms): 14 s on 16 vCPUs (AMD EPYC).", "r²SCAN stresses of the perfect crystal, for its volume, in our DFT code (1 atoms): 4 s on 8 vCPUs (AMD EPYC)."]}